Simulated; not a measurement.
{"formula": "CaZrTeO6", "space_group": "P312", "property": "band gap", "method": {"name": "HSE06, without phonons or spin–orbit coupling, but for the values that name the coupling", "program": "dft", "known_error": "In our tests on crystals other than halides to which it gave 4 to 6 eV, HSE06 missed 14 measured band gaps by 0.4 eV on average, nearly always too narrow, and 28 edges of absorption by as much, either way."}, "notes": ["HSE06's band edges were sought on its k-mesh, at points where the ground state's bands lie at or near their edges, and where its own levels pointed to a narrower gap. So a place that symmetry doesn't fix is usually taken from those bands, and is only rough.", "The change that spin–orbit coupling makes to the gap is from HSE06 made self-consistent with it.", "Coordinates of k are in the reciprocal axes of the conventional cell.", "The remaining notes are on the crystal's structure and ground state.", "The crystal lies 49 meV per atom above another structure of this formula, one from our own calculations in space group Pna2_1."], "structure": {"cell": {"a": 5.371, "c": 4.937}, "sites": [["Ca", "1a", 0, 0, 0], ["Zr", "1d", "1/3", "2/3", 0.5], ["Te", "1f", "2/3", "1/3", 0.5], ["O", "6l", 0.3791, 0.024, 0.7173]], "relaxed_in": "r²SCAN", "starting_structure": "a calculated one, made by putting other elements into a structure from the Materials Project or the Crystallography Open Database and relaxing it with the learned potential PET-OMat"}, "values": {"band_gap_eV": 4.56, "gap_type": "indirect", "valence_top_at": "near k = (0.5, −0.04, 0.15)", "conduction_bottom_at": "Γ", "least_direct_gap_eV": 4.76, "least_direct_gap_at": "Γ", "band_gap_with_spin_orbit_eV": 4.57, "least_direct_gap_with_spin_orbit_eV": 4.76}, "ground_state": {"method": "r²SCAN", "program": "dft", "energy_above_hull_meV_per_atom": 49, "band_gap_eV": 3.44, "band_gap_with_spin_orbit_eV": 3.45, "magnetic_order": "none"}, "run_times": {"this_property": ["HSE06 single point with band energies, 2 runs (9 atoms, bands at 1 k-point): 11 s (36 k-points) and 18 s (4×4×4 k-mesh) on 16 vCPUs (Intel Xeon).", "HSE06+SOC single point with band energies (9 atoms, 36 k-points, bands at 1 k-point): 2.5 min on 16 vCPUs (Intel Xeon).", "Together these used 47 vCPU-minutes."]}}